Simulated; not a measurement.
{"formula": "CaSc2Ni2", "space_group": "P4/mbm", "property": "plasma frequency and Fermi velocity", "method": {"name": "r²SCAN", "program": "The DFT code and BoltzTraP2 26.3.1", "known_error": "In our tests on 28 metals, its plasma frequencies missed the measured ones by 13% in the median and were mostly too high, most of all in the magnets Fe and FeSn, at 1.7 and 2.6 times the measured."}, "notes": ["BoltzTraP2 interpolated the bands from 686 irreducible k-points. The sums over the Fermi surface are at 300 K, without spin–orbit coupling. The plasma frequency is Drude's, unscreened. All electrons are taken to have one mean free path λ, which isn't calculated. Correlations that make electrons heavier are left out."], "values": {"plasma_frequency_eV": 3.34, "rms_fermi_velocity_1e5_m_per_s": 3.36, "resistivity_times_mean_free_path_1e-16_ohm_m2": 15.4, "lowest_plasma_frequency_eV": 3.32, "highest_plasma_frequency_eV": 3.38, "resistivity_times_mean_free_path_along_best_axis_1e-16_ohm_m2": 14.3, "resistivity_times_mean_free_path_along_worst_axis_1e-16_ohm_m2": 16.0}, "structure": {"cell": {"a": 7.596, "c": 3.345}, "sites": [["Ca", "2a", 0, 0, 0], ["Sc", "4h", 0.1449, 0.6449, 0.5], ["Ni", "4g", 0.3688, 0.8688, 0]], "relaxed_in": "r²SCAN", "starting_structure": "a calculated one from the Alexandria database"}, "ground_state": {"method": "r²SCAN", "program": "dft", "energy_above_hull_meV_per_atom": 191, "magnetic_order": "none"}, "notes_on_the_results": {"notes": ["The plasma frequency is 3.32 eV in the ab plane and 3.38 along c, with a root mean square of 3.34. On their own k-mesh, these sums have 0.73 states per eV and atom at the Fermi level.", "The resistivity times λ is 16.0 × 10⁻¹⁶ Ω m² in the ab plane and 14.3 along c, with a harmonic mean of 15.4."]}, "run_times": {"this_property": ["r²SCAN single point with band energies (10 atoms, 224 k-points, bands at 54 k-points): 23 s on 4 vCPUs (Intel Xeon).", "r²SCAN single point with band energies, 6 runs (10 atoms, 224 k-points): from 13 s (bands at 280 k-points) to 31 s (bands at 686 k-points) on 16 vCPUs (Intel Xeon), summing to 1.9 min.", "BoltzTraP2, band interpolation and Boltzmann transport, 4 runs (10 atoms): from 5 s (8 bands, 54 irreducible k-points) to 9 s (10 bands, 686 irreducible k-points) on 4 vCPUs (AMD EPYC), summing to 24 s.", "Together these used 33 vCPU-minutes."]}}